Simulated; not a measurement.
{"material": "amorphous Ti₈₅W₈Zr₇ oxide", "nominal_atomic_percent": {"O": 67.53, "Ti": 27.6, "W": 2.6, "Zr": 2.27}, "how_its_cells_were_made": "The learned potential PET-MAD-S 1.6 cooled 6 melts of about 102 atoms (starting temperature 2900 to 3100 K) at 64 to 68 K/ps, with its pressure corrected to DFT's, to 45% of their starting temperature, and then to 300 K in a few ps. VASP, in r²SCAN+rVV10 without spin, then relaxed each glass's atoms and volume at 0 K. Springs kept the hot anions from pairing. So fast a quench leaves more disorder than a real glass has, and the composition may really crystallise or unmix.", "cells": 6, "density": {"method": "The volume that VASP's r²SCAN+rVV10 gave after the learned potential's quench.", "known_error": "It was 4% from the measured density (root mean square) in 45 oxide glasses and dense films.", "g_per_cm3": 4.38}, "thermal_conductivity": {"method": "Calculated by the harmonic theory of Allen and Feldman, in r²SCAN+rVV10 without spin, by our plane-wave PAW DFT code. That relaxed each cell's atoms again at its volume, to 0.003 eV/Å, and found its force constants by perturbation theory, at 500 eV and Γ. They were interpolated to 4×4×4 wavevectors, with the long-ranged forces of the Born charges. A mode's diffusivity sums its couplings to the others by the heat flux, and we gave that sum's delta function a Gaussian's standard deviation of 1.2 meV, which is four spacings of the lower half of the modes. The modes have Bose–Einstein statistics, and the structure is frozen at every temperature. Anharmonicity, the long free paths of sound waves, any electrons' heat and a film's interfaces are left out.", "known_error": "It usually reads low, and it failed its check on films. For about 55 bulk oxide glasses at room temperature, it gave a median 0.8 of the measured value, and 0.65 to 1.1 for eight in ten. About a quarter of those were measured as diffusivities, which we multiplied by our own heat capacities. For 19 oxide and nitride films the median was 0.8 too, but that range was 0.5 to 1.6, and it predicted the changes between one laboratory's films no better than assuming none. In–Zn and In–Ga–Zn oxides read 0.45 to 0.75, and no oxide of Hf or Zr could be checked. Other temperatures are nearly unchecked, and the cold values can be much lower still, as Si₃N₄'s was at 100 K.", "numerical_tests": "In tests on three to fourteen oxide cells each, other k-points, a higher cutoff or HSE06 moved the value at 300 K by under 2%. Twice the atoms moved Al₂O₃'s by 2%, and SiO₂'s by −1 ± 8%. VASP's force constants, with our own sum, agreed within 3% in two cells.", "cautions": ["Some of these results are doubtful; see the notes after them."], "at_300_k_w_per_m_k": 1.09, "its_standard_error_over_the_cells": 0.02, "by_cell_at_300_k_w_per_m_k": {"1": 1.08, "2": 1.07, "3": 1.13, "4": 1.19, "5": 1.07, "6": 1.02}, "thermal_diffusivity_at_300_k_mm2_per_s": 0.425, "by_temperature_w_per_m_k": {"100 K": 0.487, "150 K": 0.716, "200 K": 0.883, "250 K": 1.0, "300 K": 1.09, "400 K": 1.2, "500 K": 1.27, "600 K": 1.31}, "notes_on_the_results": {"cautions": ["In cell 4, some interpolated modes away from Γ are imaginary, and are left out."]}}, "minimum_thermal_conductivity": {"method": "Cahill and Pohl's formula, for comparison, with the speeds of sound from Voigt's averages of VASP's r²SCAN+rVV10 elastic constants. For those a learned potential proposed how the ions follow a strain.", "known_error": "For about 75 oxides and nitrides, the value at 300 K was a median 1.0 times the measured one, and 0.7 to 1.6 for eight in ten. Such cells' Young's moduli average about a fifth under the measured ones, so the speeds are probably a tenth low.", "longitudinal_and_transverse_speeds_km_per_s": [5.95, 3.13], "at_300_k_w_per_m_k": 1.1, "at_high_temperature_w_per_m_k": 1.3}, "thermodynamics": {"method": "Our harmonic sums over the same r²SCAN+rVV10 modes of our DFT code, at constant volume.", "known_error": "They weren't checked against measurements. They leave out anharmonicity, expansion, the glass transition and the configurational entropy.", "heat_capacity_j_per_g_k": {"100 K": 0.216, "150 K": 0.346, "200 K": 0.45, "250 K": 0.529, "300 K": 0.587, "400 K": 0.663, "500 K": 0.707, "600 K": 0.735}, "vibrational_entropy_at_300_k_j_per_k_and_mole_of_atoms": 17.6, "zero_point_energy_mev_per_atom": 74.5}, "vibrations": {"method": "Our sums over the same harmonic r²SCAN+rVV10 modes and Allen–Feldman diffusivities of our DFT code, with the cells pooled. A participation ratio is 1 where all atoms share a mode's energy equally.", "known_error": "They weren't checked against measurements. In four cells of various glasses, VASP's wavenumbers agreed within about 5 cm⁻¹ (root mean square). So small a cell describes the lowest band poorly, and overstates a localised mode's participation ratio.", "columns": ["per cent of the modes", "their mean diffusivity in mm²/s", "per cent of the conductivity at 300 K", "their mean participation ratio at Γ", "per cent of the infrared intensity at Γ, by the Born charges of every cell"], "by_wavenumber_per_cm": {"0 to 50": [1.0, 1.257, 4.0, 0.2, 0.1], "50 to 100": [4.7, 0.619, 9.4, 0.26, 0.6], "100 to 150": [7.3, 0.517, 11.9, 0.4, 1.6], "150 to 200": [8.5, 0.492, 12.7, 0.45, 3.3], "200 to 250": [8.7, 0.455, 11.7, 0.47, 5.2], "250 to 300": [9.1, 0.432, 11.0, 0.46, 8.2], "300 to 350": [8.2, 0.41, 8.9, 0.48, 8.3], "350 to 400": [7.7, 0.358, 6.9, 0.45, 10.7], "400 to 450": [7.1, 0.329, 5.4, 0.42, 9.3], "450 to 500": [6.8, 0.308, 4.5, 0.4, 9.6], "500 to 550": [6.1, 0.294, 3.5, 0.38, 10.9], "550 to 600": [5.2, 0.293, 2.7, 0.35, 7.8], "600 to 650": [4.5, 0.282, 2.0, 0.3, 7.1], "650 to 700": [3.1, 0.304, 1.4, 0.29, 5.9], "700 to 750": [2.4, 0.313, 1.0, 0.28, 3.0], "750 to 800": [2.5, 0.363, 1.0, 0.29, 2.4], "800 to 850": [2.4, 0.373, 0.9, 0.25, 2.4], "850 to 900": [2.3, 0.37, 0.8, 0.21, 2.1], "900 to 950": [1.5, 0.269, 0.3, 0.13, 1.0], "950 to 1000": [0.8, 0.089, 0.0, 0.06, 0.4], "1000 to 1050": [0.1, 0.018, 0.0, null, 0.0]}}, "dielectric_response": {"method": "Perturbation theory in r²SCAN+rVV10 by our DFT code, on a shifted 2×2×2 mesh, with the ions' part from the harmonic modes at Γ. One soft mode can dominate that part in a cell, so these are medians over every cell.", "known_error": "These weren't themselves checked against measurements. In 356 oxide cells both constants were a median 2% above those of a method in VASP, whose static constant erred by about 25% against measured oxides. That one was 1.6 to 1.8 times too high for five of nine films with much La or Zr, and only 0.4 to 0.6 of the four highest measured constants, those of Nb₂O₅, SrTa₂O₆, LaLuO₃ and a bismuth borate.", "electronic_dielectric_constant": 5.36, "static_dielectric_constant": 26.6, "mean_born_charges_e": {"O": -2.62, "Ti": 5.32, "W": 6.56, "Zr": 5.76}}, "run_times": ["r²SCAN+rVV10 relaxation, perturbation theory with a field and Allen–Feldman sums in our DFT code, 6 runs (101 to 102 atoms): 554 to 615 s each on 16 vCPUs (AMD EPYC)."]}